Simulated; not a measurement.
{"formula": "Ca8PdAg2", "space_group": "C2/m", "property": "orbital make-up of the electronic states", "method": {"name": "r²SCAN, with Löwdin's projections of the states", "program": "our DFT code", "known_error": "In our tests on 61 crystals, our DFT code and VASP agreed within 0.05 eV on a centre and 1 point on a share nine times in ten, but another choice of orbitals often changes a share by 10 to 60% of itself, and typically moves a centre by 0.1 eV, or by 0.3 for an early metal's d and 0.7 for a metal's p."}, "notes": ["Our DFT code projects the states on free atoms' orbitals, made orthogonal by Löwdin's method, and our own script averages over energy, so counts and shares are approximate.", "A shell's centre is the mean energy of the middle 80% of its filled states, over all its element's atoms, and its marks are the means around their 10% and 90% points. Its count includes its share of the bonds, so a formally empty shell has one too.", "Energies are from the Fermi level, and states are counted down to −12 eV. A shell may have gaps between its marks, so its centre is a mean and needn't be a level. Weight in a distant band can pull a mark far out, and the centre too.", "Densities of states are of both spins, and are converged to about 5%, except beside narrow peaks and in dips. Those at the Fermi level are averaged over about 0.1 eV, so beside a steep edge they take in its tail.", "The rest of the states lies in shells that aren't named, such as most elements' outer s, or in no orbital, as between the atoms. Most metals' empty p shells aren't projected on, so their neighbours' counts and shares take in part of that weight.", "The empty d shell of Ca is projected on for the shares, and not for the counts.", "The d shell of Ca is wide enough to take in part of the neighbours' states, so its weight at the Fermi level can be too high."], "structure": {"cell": {"a": 19.052, "b": 5.205, "c": 7.244, "beta": 106.3}, "sites": [["Ca", "4i", 0.0902, 0, 0.4282], ["Ca", "4i", 0.1607, 0, 0.9666], ["Ca", "4i", 0.291, 0, 0.6828], ["Ca", "4i", 0.4681, 0, 0.1982], ["Pd", "2a", 0, 0, 0], ["Ag", "4i", 0.3146, 0, 0.2822]], "relaxed_in": "r²SCAN", "starting_structure": "a calculated one from the Alexandria database"}, "values": {"filled_shells": {"Pd 4d": {"electrons_per_atom": 9.7, "centre_eV": -2.83, "lower_mark_eV": -2.9, "upper_mark_eV": -2.7}, "Ag 4d": {"electrons_per_atom": 9.9, "centre_eV": -4.95, "lower_mark_eV": -5.0, "upper_mark_eV": -4.9}}, "states_at_the_fermi_level_per_eV_per_atom": 0.85, "mean_states_per_eV_per_atom_in_ranges_from_the_fermi_level": {"−1.5 to 0 eV": 0.52, "−0.3 to 0 eV": 0.77, "0 to 0.3 eV": 0.96, "0 to 1.5 eV": 0.87}, "shares_at_the_fermi_level_percent": {"Ca 3d": 61, "Pd 4d": 1, "Ag 4d": 1, "the rest": 37}, "states_at_the_fermi_level_per_eV_per_atom_of_its_element": {"Ca 3d": 0.72, "Pd 4d": 0.094, "Ag 4d": 0.034}}, "ground_state": {"method": "r²SCAN", "program": "our DFT code", "energy_above_hull_meV_per_atom": 62, "magnetic_order": "none"}, "notes_on_the_results": {"notes": ["Within 1.5 eV of the Fermi level the density of states, per eV and atom and averaged over about 0.1 eV, is highest (1.22) at the upper end of that range. Within 1.5 eV of the Fermi level it is lowest (0.37) at −1.25 eV."]}, "run_times": {"this_property": ["Our DFT code, r²SCAN single point with density of states, 2 runs (11 atoms, 245 k-points, 1,690-point k-mesh for the density of states): 68 to 70 s each on 16 vCPUs (AMD EPYC).", "Of these, the runs added for the analysis of the shells (methods run: r²SCAN) used 19 vCPU-minutes.", "Of these, the runs added for the analysis of the Fermi level (methods run: r²SCAN) used 18 vCPU-minutes.", "A calculation may also rest on runs that weren't added for it."]}}